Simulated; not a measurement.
{"formula": "Li2Ag4P6O18·2H2O", "space_group": "P-1", "property": "orbital make-up of the electronic states", "method": {"name": "r²SCAN, with Löwdin's projections of the states", "program": "our DFT code", "known_error": "In our tests on 61 crystals, our DFT code and VASP agreed within 0.05 eV on a centre and 1 point on a share nine times in ten, but another choice of orbitals often changes a share by 10 to 60% of itself, and typically moves a centre by 0.1 eV, or by 0.3 for an early metal's d and 0.7 for a metal's p."}, "notes": ["Our DFT code projects the states on free atoms' orbitals, made orthogonal by Löwdin's method, and our own script averages over energy, so counts and shares are approximate.", "A shell's centre is the mean energy of the middle 80% of its filled states, over all its element's atoms, and its marks are the means around their 10% and 90% points. Its count includes its share of the bonds, so a formally empty shell has one too.", "Energies are from the valence-band top, and states are counted down to −12 eV. A shell may have gaps between its marks, so its centre is a mean and needn't be a level. Weight in a distant band can pull a mark far out, and the centre too.", "The shares of the highest filled and the lowest empty state are means over any states that are degenerate with them. Those within 0.3 eV can differ, since a flatter band nearby can outweigh that state.", "The remaining notes are on the crystal's structure and ground state.", "r²SCAN puts Cu's and Ag's filled d levels too high, so such a compound's gap is typically 0.8 to 1.5 eV too narrow, and can close."], "caution": "Some of these results are doubtful; see the notes after them.", "structure": {"cell": {"a": 7.589, "b": 7.609, "c": 8.392, "alpha": 72.93, "beta": 74.2, "gamma": 71.98}, "sites": [["Li", "2i", 0.0926, 0.2932, 0.3337], ["Ag", "2i", 0.3469, 0.5641, 0.402], ["Ag", "2i", 0.4196, 0.302, 0.9847], ["H", "2i", 0.2255, 0.0156, 0.1747], ["H", "2i", 0.3781, -0.0034, 0.2672], ["P", "2i", 0.1001, 0.7135, 0.0936], ["P", "2i", 0.2633, 0.1735, 0.6723], ["P", "2i", 0.2604, 0.7586, 0.7317], ["O", "2i", 0.0969, 0.7901, 0.894], ["O", "2i", 0.1122, 0.1716, 0.8473], ["O", "2i", 0.1201, 0.5054, 0.1455], ["O", "2i", 0.1755, 0.2985, 0.5268], ["O", "2i", 0.17, 0.7295, 0.6075], ["O", "2i", 0.2366, 0.7904, 0.1363], ["O", "2i", 0.2746, 0.0931, 0.2183], ["O", "2i", 0.3171, 0.9563, 0.6601], ["O", "2i", 0.4356, 0.207, 0.6997], ["O", "2i", 0.4305, 0.6128, 0.7867]], "relaxed_in": "r²SCAN", "starting_structure": "a measured one from the Crystallography Open Database"}, "values": {"filled_shells": {"Ag 4d": {"electrons_per_atom": 9.9, "centre_eV": -1.25, "lower_mark_eV": -3.0, "upper_mark_eV": -0.4}, "H 1s": {"electrons_per_atom": 0.3, "centre_eV": -7.8, "lower_mark_eV": -8.3, "upper_mark_eV": -5.6}, "P 3p": {"electrons_per_atom": 1.1, "centre_eV": -6.61, "lower_mark_eV": -10.5, "upper_mark_eV": -3.2}, "O 2p": {"electrons_per_atom": 4.9, "centre_eV": -4.31, "lower_mark_eV": -7.8, "upper_mark_eV": -1.8}}, "shares_within_0.3_eV_of_the_valence_band_top_percent": {"Ag 4d": 72, "O 2p": 23, "P 3p": 1, "the rest": 4}, "shares_within_0.3_eV_of_the_conduction_band_bottom_percent": {"O 2p": 7, "Ag 4d": 2, "H 1s": 2, "P 3p": 1, "the rest": 89}, "shares_of_the_highest_filled_state_percent": {"Ag 4d": 68, "O 2p": 28, "P 3p": 1, "the rest": 3}, "shares_of_the_lowest_empty_state_percent": {"O 2p": 5, "Ag 4d": 2, "H 1s": 2, "P 3p": 1, "the rest": 90}}, "ground_state": {"method": "r²SCAN", "program": "our DFT code", "energy_above_hull_meV_per_atom": 15, "magnetic_order": "none"}, "notes_on_the_results": {"notes": ["What a shell has below the lowest energy that is counted, as in the 2s bands of N, O and F, is left out, so its count can be short. That limit may run through a band here, so the marks and centres of P 3p may depend on it.", "The rest of the states lies in shells that aren't named, such as most elements' outer s, or in no orbital, as between the atoms. At the conduction-band bottom it is so large that the named shells are a poor description. Most metals' empty p shells aren't projected on, so their neighbours' counts and shares take in part of that weight."]}, "run_times": {"this_property": ["Our DFT code, r²SCAN single point with density of states (36 atoms, 4×4×4 k-mesh, 448-point k-mesh for the density of states): 97 s on 16 vCPUs (AMD EPYC)."]}}